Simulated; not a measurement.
{"formula": "YPd2Al", "space_group": "R-3m", "property": "optical response and colour of a metal", "method": {"name": "r²SCAN", "program": "dft", "known_error": "In our tests on 21 metals, its reflectance near 633 nm missed the measured one by 4 percentage points in the median, but by 19 to 28 in copper, TiN and AuAl₂, and in an earlier test by 38 in VN."}, "notes": ["The spectrum is that of independent particles, without local fields or spin–orbit coupling. The free electrons' damping isn't calculated, but taken as 0.1 eV. The transitions between bands are smeared by 0.1 eV, and their lifetimes, which would smooth peaks and dips, are left out.", "A reflectance is a flat surface's at normal incidence, and the colour is that of its mirror reflection in daylight. They and ε are means over polarisations. The film is free-standing and has that mean ε, and the sunlight is AM1.5G. The sphere is far smaller than the wavelength, and a value for a range is a mean over photon energy. The dip is the lowest clear local minimum from 390 to 750 nm, and its place is only rough.", "The lowest plasmon is taken as the first energy at which ε₁ rises through zero with an ε₂ under 2, or under 5 if that zero is sharp. The strongest peak of energy loss can lie far higher. Over 8 eV ε₁ often grazes zero, so the plasmon can be many eV wide, and another zero could have counted. Its energy hasn't been tested against measurement."], "caution": "The crystal's structure or ground state is in some doubt; see the notes after the results.", "values": {"unscreened_plasma_energy_of_free_electrons_eV": 6.26, "least_unscreened_plasma_energy_over_polarisations_eV": 4.62, "polarisation_of_plasmon_and_onset": "across c", "lowest_plasmon_eV": 12.01, "interband_onset_eV": null, "reflectance_percent": {"450 nm": 41, "550 nm": 50, "633 nm": 63, "650 nm": 65}, "permittivity_at_633_nm": {"ε1": -3.5, "ε2": 9.5}, "dip_in_reflectance": {"wavelength_nm": 400, "reflectance_percent": 36}, "interband_ε2": {"0.5 eV": 50, "0.75 eV": 20, "1 eV": 10, "1.25 eV": 7.6, "1.5 eV": 8.4, "2 eV": 9.4, "3 eV": 7.6, "5 eV": 6.4}, "plasmonic_quality_−ε1/ε2_at_633_nm": 0.37, "colour_CIELAB": {"L*": 77, "a*": 8, "b*": 13, "C*": 15}, "sunlight_absorbed_by_an_opaque_piece_percent": 34, "daylight_through_a_10_nm_film_percent": 42, "width_of_hyperbolic_range_eV": 0.0, "absorption_of_a_small_sphere_in_water_um2_per_um3": {"400 to 700 nm": 30, "700 to 1350 nm": 4.5}, "mean_interband_ε2_from_800_to_2500_nm": 15}, "structure": {"cell": {"a": 4.38, "c": 13.603}, "sites": [["Y", "3a", 0, 0, 0], ["Pd", "6c", 0, 0, 0.2139], ["Al", "3b", 0, 0, 0.5]], "relaxed_in": "r²SCAN", "starting_structure": "a calculated one from the Alexandria database"}, "ground_state": {"method": "r²SCAN", "program": "dft", "energy_above_hull_meV_per_atom": 43, "magnetic_order": "none"}, "notes_on_the_results": {"notes": ["The free electrons' plasma energy is 6.26 eV (6.9 across c and 4.6 along c). The plasmon is given for light polarised across c, where the crystal conducts best. That polarisation's ε₁ first rises through zero at 2.96 eV, but with an ε₂ of 6.9 that is too damped to count as a plasmon. The lowest zero that is sharp, or has little loss, is the plasmon at 12.01 eV.", "Up to 8 eV, the mean ε₂ of the transitions between bands has local peaks of 9.9 at 2.1 eV, 9.4 at 3.6 eV and 6.8 at 5.8 eV. For light polarised across c, the ε₂ of the transitions between bands is already over 1 at 0.3 eV, the lowest energy that is looked at, so no onset is given. A clear window, in which it stays under 1 just above the plasmon, is looked for only where the plasmon lies under 5 eV.", "At 633 nm, by axis, ε is −7.3 + 5.0i across c and 4.1 + 19i along c. Depending on the polarisation, it reflects 70% across c and 49% along c, a contrast of 20 points by the unrounded values.", "Between 0.5 and 5 eV, a small sphere of it in water absorbs with its most prominent peak at 2.22 eV, where its cross-section for each volume is 39 μm² per μm³ and ε is −3.4 + 4.5i. By 5 eV that cross-section has risen further, to 70. The sphere's plasmon needs ε₁ near −3.5 and a small ε₂.", "From 5.71 eV to 6.93 eV, ε₁ is negative for one polarisation and positive for another, and that is the widest of several such stretches. But to count as hyperbolic it has to be larger in size than ε₂ in both, and no such range is 0.05 eV wide. Within that stretch it comes nearest at 5.78 eV, where ε is −1.1 + 7.7i across c and 0.66 + 5.0i along c.", "The remaining notes are on the crystal's structure and ground state.", "The crystal lies 43 meV per atom above another structure of this formula, one from the Materials Project in space group P6_3/mmc."]}, "run_times": {"this_property": ["r²SCAN single point with independent-particle optics (4 atoms, 800 k-points, 64 bands, k·p interpolation between the k-points): 26 s on 4 vCPUs (Intel Xeon)."]}}